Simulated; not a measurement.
{"formula": "V6SiP", "space_group": "Pm-3", "property": "electric field gradients and quadrupole couplings", "method": {"name": "r²SCAN", "program": "dft", "known_error": "In our tests on 74 crystals, 83 quadrupole couplings of various elements lay typically 10% from the measured ones, and within 25% four times in five, though small ones can be far off."}, "notes": ["The gradients are for atoms at rest. Vzz is the tensor's principal value of largest size. A coupling is the size of eQVzz/h, for the isotope's tabulated quadrupole moment Q (Stone, IAEA, INDC(NDS)-0833, 2021)."], "structure": {"cell": {"a": 4.64}, "sites": [["V", "6f", 0.2539, 0, 0.5], ["Si", "1a", 0, 0, 0], ["P", "1b", 0.5, 0.5, 0.5]], "relaxed_in": "r²SCAN", "starting_structure": "a guess, made by putting other elements into a structure that a learned potential had relaxed, and scaling its cell"}, "values": {"sites": {"V": {"Vzz_1e21_V_per_m2": -2.12, "asymmetry": 0.53, "Vzz_axis": "along ⟨100⟩", "isotope": "51V", "quadrupole_coupling_size_MHz": 2.67, "highest_NQR_line_MHz": 0.555}, "Si": {"Vzz_1e21_V_per_m2": 0.0}, "P": {"Vzz_1e21_V_per_m2": 0.0}}}, "ground_state": {"method": "r²SCAN", "program": "dft", "energy_above_hull_meV_per_atom": 6, "magnetic_order": "none"}, "notes_on_the_results": {"notes": ["By Löwdin's projections, V's d orbitals hold 4.10 electrons, and dxy + dx²−y² − (dxz + dyz)/2 − dz² is +0.01, with z along the axis of Vzz. These counts move charge from anions to cations, so they compare only between sites with like neighbours, and to about 0.03 electron. A positive imbalance makes Vzz more positive, but uneven p orbitals, which aren't counted, often outweigh it."]}, "run_times": {"this_property": ["r²SCAN single point with electric field gradients (8 atoms, 4,000 k-points): 8 s on 16 vCPUs (AMD EPYC).", "r²SCAN single point with electric field gradients (8 atoms, 2,000 k-points): 16 s on 4 vCPUs (AMD EPYC).", "r²SCAN single point (8 atoms, 864 k-points): 12 s on 4 vCPUs (AMD EPYC).", "Together these used 4.0 vCPU-minutes."]}}